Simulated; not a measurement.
{"formula": "CeCoGa", "space_group": "C2/m", "property": "surface energy and work function", "of": {"face": "(2 0 -1)", "termination": "Ce, with Ga at 1.01 Å beneath it as cut"}, "method": {"name": "r²SCAN on a slab", "program": "dft", "known_error": "In our r²SCAN tests, work functions were 0.2 eV too low on average and up to 0.7 (37 faces of 16 crystals), and five elements' mean surface energies within 21% of measurement; compounds' are untested."}, "notes": ["The slab has no spin, so any moment that Ce or Co would take up at the face is left out.", "The surface stress is rough: in our test on one face of a metal, it went from 0.8 to 1.9 N/m with the mesh and the thickness.", "The cut breaks 22.7 Ce–Co (2.72 to 3.30 Å), 15.1 Ce–Ga (3.19 Å), 11.3 Ce–Ce (3.41 to 3.58 Å) and 3.8 Ga–Ga (2.82 Å) bonds per nm², for the two new faces together.", "The slab is bare and stoichiometric. A learned potential (PET-OMat) chose its cut and starting positions, from which r²SCAN relaxed it. A reconstruction may have been missed, and no other thickness was tried.", "The remaining notes are on the crystal's structure and ground state.", "r²SCAN leaves the 4f electron of trivalent Ce at the Fermi level, which can make an insulator a metal. A partly filled 4f shell has several states in r²SCAN, and a calculation can end in one that is up to 0.1 eV per atom above the lowest."], "caution": "The crystal's structure or ground state is in some doubt; see the notes after the results.", "values": {"surface_energy_J_per_m2": 1.26, "work_function_eV": 2.45, "tensile_surface_stress_averaged_over_directions_N_per_m": 3.0, "outer_atoms_move_out_from_slab_middle_A": {"Ce": -0.06}}, "structure": {"cell": {"a": 11.196, "b": 4.409, "c": 4.667, "beta": 109.19}, "sites": [["Ce", "4i", 0.1292, 0, 0.3504], ["Co", "4i", 0.1878, 0, 0.8287], ["Ga", "4i", 0.4154, 0, 0.1673]], "relaxed_in": "r²SCAN", "starting_structure": "a calculated one from the Materials Project", "slab": {"atoms": 24, "thickness_A": 16.5, "surface_cell": {"a": 4.41, "b": 6.39, "gamma": 69.8}}}, "ground_state": {"method": "r²SCAN", "program": "dft", "energy_above_hull_meV_per_atom": 0, "magnetic_order": "none"}, "notes_on_the_results": {"notes": ["The remaining notes are on the crystal's structure and ground state.", "Learned potentials relaxed some other structures of this formula and put them higher, and DFT didn't calculate them, so one may still be lower."]}, "run_times": {"this_property": ["The learned potential PET-OMat, first guess at the structure, which DFT may not use (6 atoms): 8 s on 4 vCPUs (AMD EPYC).", "The learned potential PET-OMat, screening and relaxations of candidate slabs, 3 runs (at most 112 atoms): from 43 s (1 face) to 2.4 min (12 faces) on 16 vCPUs (AMD EPYC), summing to 4.1 min.", "r²SCAN relaxation in a fixed cell, 3 runs (cell with vacuum): from 43 s (18 atoms, 72 k-points, 8 steps) to 1.8 min (24 atoms, 81 k-points, 8 steps) on 16 vCPUs (AMD EPYC), summing to 3.5 min.", "r²SCAN single point, 6 runs: from 16 s (6 atoms, 2,028 k-points) to 79 s (24 atoms, 169 k-points, cell with vacuum) on 16 vCPUs (AMD EPYC), summing to 4.3 min.", "Together these used 3.2 vCPU-hours.", "These runs were for 3 cuts of its faces together."]}}